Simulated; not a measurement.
{"formula": "Nb3Fe8Zn", "space_group": "R3m", "property": "magnetocrystalline anisotropy and orbital moments", "method": {"name": "r²SCAN with spin–orbit coupling, in the projected form, by second variation, summed by tetrahedra, without the spins' canting", "program": "dft", "known_error": "On 20 ferromagnetic metals in our tests, given their measured structures and orders, it had the measured easy direction for 16 and the anisotropy constant within a factor of two for 10, but another order can reverse its sign. r²SCAN has no unique form for spins that can tilt. On 60 random magnets with small cells, in the DFT code but with smearing, older PAW data and coarser k-meshes, the spin–orbit part in its multicollinear form, which we trust less, differed from the projected form's by a median of 21%, and had the other sign for 6."}, "notes": ["The anisotropy field is 2K/M, the magnetic hardness is √(K/μ₀M²), and the bound on the energy product is for a coercivity as large as that field.", "The anisotropy is for 0 K, and includes the dipolar energy. We haven't tested the orbital moments against measurements.", "An element's sites are numbered as they come in the structure.", "The remaining notes are on the crystal's structure and ground state.", "r²SCAN puts the magnetic metals Cr, Fe and Co too low in energy beside many of their compounds, so one that has been made can seem unstable, most of all where that element is among its competing phases.", "r²SCAN can give a metal moments that are too large, or that the real one lacks, and can choose the wrong order."], "structure": {"cell": {"a": 4.826, "c": 23.717}, "sites": [["Nb", "3a", 0, 0, 0], ["Nb", "3a", 0, 0, 0.127], ["Nb", "3a", 0, 0, 0.5056], ["Fe", "3a", 0, 0, 0.3146], ["Fe", "3a", 0, 0, 0.8145], ["Fe", "9b", 0.1666, 0.8334, 0.3976], ["Fe", "9b", 0.1675, 0.8325, 0.8984], ["Zn", "3a", 0, 0, 0.6282]], "relaxed_in": "r²SCAN", "starting_structure": "a calculated one from the Alexandria database"}, "values": {"anisotropy_constant_MJ_per_m3": 0.38, "anisotropy_energy_meV_per_magnetic_atom": 0.047, "easy_axis": "c", "direction_is_clear_of_the_k_point_error": true, "anisotropy_field_T": 0.83, "magnetic_hardness_parameter": 0.6, "bound_on_the_energy_product_kJ_per_m3": 258, "spin_magnetisation_T": 1.14, "orbital_moments_μB": {"spins along c": {"Nb1": -0.024, "Nb2": -0.001, "Nb3": -0.007, "Fe1": 0.051, "Fe2": 0.047, "Fe3": 0.045, "Fe4": 0.047}, "spins along a": {"Nb1": -0.025, "Nb2": -0.008, "Nb3": -0.015, "Fe1": 0.047, "Fe2": 0.045, "Fe3": 0.048, "Fe4": 0.047}}}, "ground_state": {"method": "r²SCAN", "program": "dft", "energy_above_hull_meV_per_atom": 39, "magnetic_order": "ferrimagnetic"}, "notes_on_the_results": {"notes": ["Spin–orbit coupling is added to the collinear state by second variation. In r²SCAN the spin moments within atomic spheres are Nb1 −0.91, Nb2 −0.39, Nb3 −0.57, Fe1 2.28, Fe2 2.53, Fe3 2.39, Fe4 2.38, Zn −0.09 μB. The magnetic atoms are taken to be those of Fe1, Fe2, Fe3 and Fe4.", "The easy axis is c. Spins at right angles to it, along a, cost 0.047 meV per magnetic atom more, so K = 0.376 MJ/m³, to within about 0.061 from the k-points and how they are summed.", "In meV per magnetic atom, the energy along a less that along c is made of +0.0317 from spin–orbit coupling in second variation with smearing, +0.0147 from removing the smearing and +0.0003 from the dipolar fields between the atoms (without a sample's shape). Half the change in each element's spin–orbit energy is Nb +0.0148, Fe +0.0171, Zn +0.0004. That splits what two elements cause together equally between them, and would add up to the first part if second order were exact.", "Orbital moments are means over a site's atoms, projected on orthogonalised (Löwdin) atomic orbitals, in second variation, and positive where parallel to the atom's spin.", "The dipolar part is summed over the spin density of the run without spin–orbit coupling. It leaves out each atom's field on itself, taking an atom to be all the points that lie nearest to it.", "In its projected form, r²SCAN sees the spin density only along the direction that is being tested, so a tilt of the spins away from that direction has no exchange field. Symmetry lets the spins cant when they lie along some of these directions. The projected form leaves out the energy of that canting, which can exceed the whole anisotropy, and reverse its sign.", "The finest k-mesh has 2,048 points. The directions' energies are summed on it by tetrahedra, which have no smearing but converge more slowly with the k-mesh. The density, the spin and orbital moments and the elements' shares have a Gaussian smearing of 0.1 eV. The PAW data and the cutoff, of 561 eV, are the defaults of the DFT code."]}, "run_times": {"this_property": ["r²SCAN single point (12 atoms, 256 k-points, spin-polarised): 52 s on 4 vCPUs (Intel Xeon).", "NumPy and SciPy, dipolar sum over the spin density: 6 s on 4 vCPUs (Intel Xeon).", "r²SCAN single point with force-theorem magnetic anisotropy, continued from the converged state (12 atoms, 256 k-points, 2,048-point k-mesh for the non-self-consistent bands, spin-polarised): 8.4 min on 4 vCPUs (Intel Xeon).", "Together these used 37 vCPU-minutes."]}}